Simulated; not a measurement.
{"formula": "FeV(PO4)2", "space_group": "P2_1/m", "property": "magnetic ground state among collinear orders", "method": {"name": "r²SCAN+U (U = 2.5 eV on Fe and 1 eV on V)", "program": "dft", "known_error": "On oxides and halides with a U in our tests, it told rightly whether a magnet has a net moment or is an antiferromagnet in 158 of 184, missed measured ordered moments by 0.3 μB on average, and gave an order to 10 of 11 that really have none. Its competing phases and elements may have used any of our builds. Put on one zero, their energies agreed within 0.13 meV per atom in nine of ten, but about one magnetic run in fifty ended in another state."}, "notes": ["The moments are spins alone, and a site's is that within a sphere whose radius is about 0.4 of its atom's shortest bond.", "A label such as O2 counts that element's sites, in the structure's order.", "In our tests on oxides, the gap in r²SCAN with a U missed measured ones by 0.5 eV on average, and was about as often too wide as too narrow."], "caution": "Some of these results are doubtful; see the notes after them.", "structure": {"cell": {"a": 4.838, "b": 5.807, "c": 9.9, "beta": 90.43}, "sites": [["Fe", "2e", 0.036, 0.25, 0.2722], ["V", "2e", 0.4737, 0.25, 0.7695], ["P", "2e", 0.5895, 0.25, 0.0969], ["P", "2e", 0.9066, 0.25, 0.5942], ["O", "2e", 0.2136, 0.25, 0.6215], ["O", "2e", 0.2811, 0.25, 0.1213], ["O", "2e", 0.6461, 0.25, 0.9466], ["O", "2e", 0.8448, 0.25, 0.4445], ["O", "4f", 0.2416, 0.5456, 0.3313], ["O", "4f", 0.2623, 0.545, 0.8296]], "relaxed_in": "r²SCAN+U (U = 2.5 eV on Fe and 1 eV on V)", "starting_structure": "a calculated one from the Alexandria database"}, "values": {"magnetic_order": "antiferromagnetic", "kind_of_order_is_decided_in_this_method": true, "net_moment_μB_per_formula_unit": 0.0, "site_moments_μB": {"Fe": [3.96, -3.96], "V": [1.49, -1.49], "O2": [0.1, -0.1], "O4": [0.07, -0.07], "O5": [0.06, -0.06], "O6": [0.07, -0.07]}, "list_of_orders": [{"order": "the ground state's order (spins opposed in all of the Fe–V pairs at 3.77 Å, all at 3.84 Å, none at 5.34 Å and none of the V–V pairs at 5.42 Å)", "energy_meV_per_magnetic_atom": -35}, {"order": "spins opposed in all of the Fe–V pairs at 3.77 Å, all at 3.84 Å, none at 5.34 Å and all of the V–V pairs at 5.42 Å", "energy_meV_per_magnetic_atom": -33}, {"order": "Fe opposed to V (spins opposed in all of the Fe–V pairs at 3.77 Å, all at 3.84 Å, all at 5.34 Å and none of the V–V pairs at 5.42 Å)", "energy_meV_per_magnetic_atom": -33}, {"order": "parallel spins", "energy_meV_per_magnetic_atom": 0}]}, "ground_state": {"method": "r²SCAN+U", "program": "dft", "energy_above_hull_meV_per_atom": 22}, "notes_on_the_results": {"notes": ["By their coarse meshes of k-points, the list's energies can be several meV off.", "Spins are opposed in all of the Fe–V pairs at 3.77 Å and in all at 3.83 Å.", "This is the lowest state found from 27 collinear starts. The list's distances and energies, per Fe or V atom, are from rougher runs with fewer k-points, on the structure relaxed from parallel spins. With the two compared states relaxed and with the full k-points, this state lies 37 meV per Fe or V atom below parallel spins. The list leaves out further states, from −31 up.", "The electrons with a U may settle in several states, and this is the lowest that a search found in this cell."]}}